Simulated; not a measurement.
{"formula": "ScTiCr4", "space_group": "I-4m2", "property": "altermagnetism and spin splitting", "method": {"name": "r²SCAN", "program": "The DFT code and BoltzTraP2 26.3.1", "known_error": "Its classing of a given order agreed with a second analysis for all 137 antiferromagnets in our tests, and r²SCAN overstated the largest splitting by 40% in the one metal that we set against photoemission (Yang et al., arXiv:2405.12575)."}, "notes": ["The remaining notes are on the crystal's structure and ground state.", "r²SCAN puts the magnetic metals Cr, Fe and Co too low in energy beside many of their compounds, so one that has been made can seem unstable, most of all where that element is among its competing phases.", "r²SCAN can give a metal moments that are too large, or that the real one lacks, and can choose the wrong order."], "structure": {"cell": {"a": 5.288, "c": 6.672}, "sites": [["Sc", "2a", 0, 0, 0], ["Ti", "2c", 0, 0.5, 0.25], ["Cr", "8i", 0.2554, 0, 0.3826]], "relaxed_in": "r²SCAN", "starting_structure": "a calculated one from the Alexandria database"}, "values": {"is_altermagnet": true, "largest_spin_moment_within_a_sphere_μB": 2.38, "wave_type": "d", "mean_splitting_in_the_top_1_eV_of_filled_states_eV": 0.169, "mean_splitting_in_the_bottom_1_eV_of_empty_states_eV": 0.21, "largest_splitting_in_those_filled_states_eV": 1.002, "largest_spin_polarisation_of_a_current_percent": null, "is_clearly_below_other_sorts_of_order": false, "best_other_order_less_best_altermagnet_meV_per_magnetic_atom": null}, "ground_state": {"method": "r²SCAN", "program": "dft", "energy_above_hull_meV_per_atom": 207, "magnetic_order": "antiferromagnetic"}, "notes_on_the_results": {"notes": ["In the calculated order, spins are opposed in all of the Cr–Cr pairs at 2.47 Å and in all at 2.54 Å. The real crystal's pattern can be another.", "It is an altermagnet, of d-wave type. No translation or inversion takes one spin's atoms to the other's, but a fourfold rotoinversion does. So the two spins' bands are split, with a sign that changes across two surfaces through Γ. Of the orders that were searched, the best that isn't an altermagnet came out no higher than it. That compares the best order of each sort on the structure and k-points of the search's rougher runs, and so leaves out what each gains by relaxing. An order that alternates from cell to cell is no altermagnet. For each of the 3 distinct ways to double the cell, the one that is most like this order was also run, with no atom moved from this order's own relaxed structure. The lowest of those, which alternates across the (110) planes, lies 46 meV per Cr higher.", "The splittings leave out spin–orbit coupling, and are between each band and the same band of the other spin at its k-point. A mean splitting is over a mesh of 1,009 k-points that is skewed to keep off the planes where symmetry allows no splitting. The largest splitting found in the top 1 eV of the filled states is 1.00 eV, between −1.68 and −0.68 eV from the Fermi level, at the zone-boundary point k = (0.5, 0, 0.5). Bands are paired in order of energy, which understates a splitting where they cross. By BoltzTraP2, at 300 K and with one relaxation time for both spins, a current is polarised by 5% at most, which is less than the k-mesh resolves. Here k is in the reciprocal axes of the conventional cell.", "Its class and wave type belong to the distorted crystal, and can be others in space group F-43m, with which the relaxation began.", "The remaining notes are on the crystal's structure and ground state.", "The crystal's relaxation began in space group F-43m with 6 atoms in the primitive cell, and didn't keep that symmetry."]}, "run_times": {"this_property": ["r²SCAN single point with band energies (6 atoms, 10×10×10 k-mesh, bands at 504 k-points, spin-polarised): 27 s on 16 vCPUs (AMD EPYC).", "BoltzTraP2, band interpolation and Boltzmann transport for one spin (6 atoms, 8 bands, 343 irreducible k-points): 3 s on 16 vCPUs (AMD EPYC).", "r²SCAN single point (6 atoms, 8×8×8 k-mesh, spin-polarised): 31 s on 4 vCPUs (Intel Xeon).", "r²SCAN single point, 3 runs (12 atoms, 256 k-points, spin-polarised): 27 to 32 s each on 16 vCPUs, summing to 86 s.", "Together these used 33 vCPU-minutes."]}}